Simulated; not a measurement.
{"formula": "HgZnS2", "space_group": "P-4m2", "property": "point defect", "of": {"defect": "Hg vacancy"}, "method": {"name": "r²SCAN supercell at one k-point, searched from several starting structures in PBEsol, corrected for its size, and set against HSE06's band edges", "program": "VASP 6.6.1, with our DFT code for the band edges and the permittivity, and pydefect 0.10.1 for the correction"}, "notes": ["Charges from +4 to −2 were calculated, in a supercell of 48 atoms whose images lie 10.6 Å apart. There, at one mean-value k-point, away from Γ, VASP relaxed 30 defect structures with PBEsol, and then, with r²SCAN, the best at each charge that the defect held. A relaxation stops, often at its first step in the second functional, once it is predicted to gain under 4 meV more in the first or 8 meV in the second, and that gain is counted. One that runs out of steps may have up to 50 meV left. The size correction (after Kumagai and Oba) uses a static permittivity of 11.9 to 17.4 by axis.", "At a charge of 0 or above, the vacancy's holes can bond the anions around it in many ways. So further starting structures brought those anions together, or moved one towards the empty site. The most promising new structures, if any, were also relaxed in r²SCAN, and count where it finds them clearly lower. A still lower one isn't ruled out.", "Only the nearest neighbours are listed, so longer bonds may be left out."], "caution": "Some of these results are doubtful; see the notes after them.", "structure": {"cell": {"a": 3.963, "c": 5.744}, "sites": [["Hg", "1a", 0, 0, 0], ["Zn", "1c", 0.5, 0.5, 0.5], ["S", "2g", 0, 0.5, 0.28]], "relaxed_in": "r²SCAN", "starting_structure": "a calculated one from the Open Quantum Materials Database"}, "values": {"host_band_gap_eV": 1.54, "stable_charges": [2, 0, -2], "further_charges_may_be_stable": true, "transition_levels": [{"charges": "+2/0", "above_valence_band_eV": 0.44, "below_conduction_band_eV": 1.1}, {"charges": "0/-2", "above_valence_band_eV": 0.59, "below_conduction_band_eV": 0.94}], "formation_energy_with_fermi_level_at_valence_band_top_eV": {"+2": 0.96, "0": 1.84, "-2": 3.03}, "formation_energy_with_fermi_level_in_mid_gap_eV": 1.49, "growth_for_these_energies": {"favours_the_defect": "most", "chemical_potentials_from_elements_at_0_K_eV": {"Hg": -0.48}, "in_equilibrium_with": ["the phases into which the crystal would decompose, in its place", "elemental S", "solid HgS from the Materials Project"]}, "opposite_growth": {"chemical_potentials_from_elements_at_0_K_eV": {"Hg": 0.0}, "in_equilibrium_with": ["the phases into which the crystal would decompose, in its place", "elemental Hg"], "adds_to_formation_energy_eV": 0.48}}, "ground_state": {"method": "r²SCAN", "program": "our DFT code", "energy_above_hull_meV_per_atom": 34, "magnetic_order": "none"}, "notes_on_the_results": {"notes": ["Aligned by the mean electrostatic potential, HSE06's valence-band top lies 0.38 eV below r²SCAN's, and its conduction-band bottom 0.24 eV above r²SCAN's, whose gap is 0.91 eV with the supercell's settings. These values leave out spin–orbit coupling, which narrows the ground state's gap by 0.02 eV. Unless it is said below, a deep level stays put while those edges move, so its depth changes by that edge's shift.", "The level (+2/0) takes more than one electron at once, and there the charge +1 lies at most 0.44 eV higher (which is what a free hole adds to the charge of 0), so the size of any negative U isn't known. The level (0/−2) takes more than one electron at once (negative U), and there the charge −1 lies 0.15 eV higher with its hole self-trapped (and its self-interaction taken out).", "At a charge of −2, its 4 nearest S (at first 2.55 Å away) move about 0.2 Å inwards. At a charge of 0, its 4 nearest S (at first 2.55 Å away) move by 0.2 to 0.6 Å inwards, and two S have formed a bond of 2.12 Å. At a charge of +2, one S atom nearby moves 2.9 Å, into the empty site, and then has 2 S at 2.09 Å.", "These energies put the crystal 34 meV per atom above its competing phases of other formulas, so it is taken as level with them, which narrows the chemical potentials' range or fixes them.", "The following capture's numbers are only for information, and aren't settled, since one of its two states is never stable. At a charge of −1 the defect can capture an electron from the conduction-band bottom, which frees 1.09 eV. The atoms then move, by 4.5 amu^½ Å in mass-weighted distance, and give 0.45 eV to phonons, so the emission peaks at 0.65 eV. Of that relaxation, 0.18 eV is the correction for the cell's size, mostly for the ions' polarisation beyond it. The motion and its forces are only those within the cell. By the forces that set off that motion, the phonons' mean energy is 20 meV, and so the Huang–Rhys factor is 23. That makes the band 0.22 eV wide at half its height in the cold, and 0.37 eV at 300 K. The two states' parabolas cross 0.24 eV up, which is the classical barrier to capture without light. Any error in HSE06's gap passes into these energies. This capture is at the level (−1/−2), 0.44 eV above the valence-band top and 1.09 eV below the conduction-band bottom. That isn't among the levels above, since the state at a charge of −1 misses being stable by 0.15 eV where it comes nearest. In that state the hole traps itself. 54% of its orbital is on one S, with 6% on another S nearby. The first S's 2 bonds to Zn, of 2.30 Å, lengthen by 0.07 Å, and its bond to Hg, of 2.45 Å, lengthens by 0.11 Å. The S moves 0.26 Å relative to those neighbours.", "These further numbers aren't settled. A state at a charge of +3 isn't counted, since this method can't put a further, loosely held hole on the same footing as the trapped first one. If it is counted, then by r²SCAN's own states, at +4, +3, +2, +1, 0, −1 and −2, without the trapped one, (+3/+2) lies 0.06 eV above the valence-band top.", "With the Fermi level at the valence-band top, Zn on Hg's site and a distant vacancy of Zn together cost 0.7 eV less, so there this vacancy may turn into such a pair.", "With the Fermi level at the valence-band top, the formation energy is 2.59 eV at a charge of −1. By these runs that charge is never stable.", "With the Fermi level less than 0.02 eV below the conduction-band bottom its energy is below zero, so it would form until it had pushed the Fermi level back.", "The remaining notes are on the crystal's structure and ground state.", "Learned potentials relaxed some other structures of this formula and put them higher, and DFT didn't calculate them, so one may still be lower.", "Without spin–orbit coupling, a narrow gap in r²SCAN of a compound of Sb, Te, Hg or Tl can be too wide as well as too narrow."], "on_the_method": {"known_error": "This sort of defect wasn't checked systematically, but donors' levels deeper than 0.1 eV were 0.4 eV from measured ones on average, and anion vacancies' 0.6 eV; formation energies were 0.5 eV off for Schottky and Frenkel pairs, nearly all in halides, and a like calculation of neutral oxygen vacancies was 0.8 eV off."}}, "run_times": {"this_property": ["Our DFT code, r²SCAN single point (4 atoms, 96 k-points): 6 s on 4 vCPUs (AMD EPYC).", "Our DFT code, HSE06 single point with band energies (4 atoms, 245 k-points, bands at 2 k-points): 23 s on 16 vCPUs (AMD EPYC).", "Our DFT code, r²SCAN single point with band energies (4 atoms, 216 k-points, bands at 4 k-points): 6 s on 4 vCPUs (AMD EPYC).", "Our DFT code, r²SCAN DFPT Γ-point phonons, permittivity and Born charges with their ground state (4 atoms, 256 k-points, 864-point k-mesh for the density and further k-points of its own for the field's response): 69 s on 4 vCPUs (AMD EPYC).", "pydefect, finite-size charge corrections, 36 runs: 2 to 4 s each on 4 vCPUs (AMD EPYC), summing to 84 s.", "Its runs, timed or not, include those on the perfect crystal, and any on an element, but not those behind its hull of competing phases."]}}